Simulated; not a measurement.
{"formula": "BaSrZn", "space_group": "I4mm", "property": "magnetic ground state among collinear orders", "method": {"name": "r²SCAN", "program": "dft", "known_error": "On metals with no moment on V to Ni or in an f shell in our tests, it told rightly whether a magnet has a net moment or is an antiferromagnet in 4 of 7, gave moments to 7 of 18 that have no magnetic order, and made weak magnets' moments several times too large. Its competing phases and elements may have used any of our builds. Put on one zero, their energies agreed within 0.13 meV per atom in nine of ten, but about one magnetic run in fifty ended in another state."}, "notes": ["The moments are spins alone, and a site's is that within a sphere whose radius is about 0.4 of its atom's shortest bond."], "caution": "Some of these results are doubtful; see the notes after them.", "structure": {"cell": {"a": 4.053, "c": 14.875}, "sites": [["Ba", "2a", 0, 0, 0], ["Sr", "2a", 0, 0, 0.2548], ["Zn", "2a", 0, 0, 0.6352]], "relaxed_in": "r²SCAN", "starting_structure": "a calculated one from the Open Quantum Materials Database"}, "values": {"magnetic_order": "ferromagnetic", "kind_of_order_is_decided_in_this_method": false, "net_moment_μB_per_formula_unit": 0.12, "magnetisation_T": 0.011, "site_moments_μB": {"Sr": 0.03, "Zn": 0.04}, "spin_polarisation_at_fermi_level_percent": -16, "list_of_orders": [{"order": "parallel spins", "energy_meV_per_magnetic_atom": 0}, {"order": "no moments", "energy_meV_per_magnetic_atom": 11.0}]}, "ground_state": {"method": "r²SCAN", "program": "dft", "energy_above_hull_meV_per_atom": 4}, "notes_on_the_results": {"notes": ["By their coarse meshes of k-points, the list's energies can be several meV off.", "The polarisation is averaged over about 0.1 eV, and is negative since it favours the minority spin.", "The magnetic order is undecided, since no order with opposed spins was tried. The values are for parallel spins. DFT often gives a metal weak moments that the real one lacks, so this one's may not be real.", "This is the lowest state found from two collinear starts. The list's distances and energies, per Zn, are from rougher runs with fewer k-points, on the structure relaxed from parallel spins. With the two compared states relaxed and with the full k-points, the best other state lies 11.7 meV per Zn higher."]}}